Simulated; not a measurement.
{"what": "the N 1s, Al 2p and O 1s XPS lines at a defect", "defect": "a vacancy of O", "passivant": "NH", "place": "0.7 Å into the amorphous Al₂O₃ from interface 1, amorphous InGa₃Zn₂O₈ under amorphous Al₂O₃", "stack": "amorphous Al₂O₃ on amorphous InGa₃Zn₂O₈", "series": ["XPS lines: the passivants of one O vacancy (at O134, a vacancy of O) in a stack of amorphous Al₂O₃ on amorphous InGa₃Zn₂O₈, by the passivant"], "model": "The clean cell has 270 atoms and is 11.0 × 11.0 Å in the plane. It repeats 14 Å of amorphous InGa₃Zn₂O₈ and 11 Å of amorphous Al₂O₃, with no vacuum. The periodic stack has 14 Å of amorphous InGa₃Zn₂O₈ and 11 Å of amorphous Al₂O₃, with two abrupt interfaces and no hydrogen. Both glasses were melted and quenched together, with walls to keep their cations from mixing, on the learned potential NEP89, and then annealed on the learned potential PET-MAD, while a restraint kept the layers from polarising along the normal. This one was chosen from 8 that r²SCAN relaxed, by their energies, gaps, built-in fields and odd coordinations. It was quenched as InGaZnO₄, and Ga then replaced half of the In, evenly in depth and on the sites with fewer neighbours. r²SCAN aged it by keeping whichever of 1022 local disturbances lowered it, and relaxed its atoms and its period at a fixed area. The glass rearranged on that replacement, with atoms moving by up to 2.2 Å, so a site may have other neighbours than in the InGaZnO₄ stack. It is one model of many possible local structures.", "method": "XPS binding energies by ΔSCF in VASP 6.6.1, with plane waves to 420 eV and PAW potentials, in the screened hybrid HSE06, the meta-GGA r²SCAN and the GGA PBEsol, each self-consistent. A binding energy is the total energy with one core electron taken from one atom, less the ground state's, with the atoms held. The valence electrons relax about the hole. The hole is spherical and has no spin, and the other core electrons are frozen, so there are no multiplets, spin–orbit splittings, satellites or widths. The structures were relaxed beforehand in our DFT code's HSE06. The runs have the one k-point (¼, ¼, ¼). The electron leaves the cell, and the hole's periodic images are removed by this study's own solution of Komsa and Pasquarello's model, with the layers' calculated optical permittivities. That leaves a lone hole at its nearest interface, with the thick layer on each side going on for ever, and with any layer of under 8.5 Å between them as it is. No layer has free carriers. The defect has the lowest form that a search found near its site, from starts that were built by rule or proposed by learned potentials. It's named as it was built, and its bonds show what it became. Only a few of the added and near atoms have a hole. Most near ones were picked for a bond to an added atom or for the largest change of their potential in our DFT code, so they aren't typical. Each charge has the spin that a search for lower electronic states found in our DFT code, and keeps it with the hole. Of the charges that stayed at the defect, those given are up to three that HSE06 has lowest as the Fermi level crosses the upper half of the gap of amorphous InGa₃Zn₂O₈, with the one at its top, and the neutral one of a bare O vacancy. None under −4 was tried, and those over +4 only for some impurities and added protons. The defect's own images are removed by that model too, with static permittivities, and its cell is lined up with the clean stack at the far atoms. The PAW files are Al_GW, Ga_d, H, In_d, N, O and Zn. VASP's warning from BRMIX comes once, as a charged cell's run starts from neutral atoms' densities, and is harmless there. Where mixing didn't settle, a run went on by direct minimisation, and any error from FEXCP is that first try's.", "known_errors": "Against measurements, this study's HSE06 values (r²SCAN's at metals) were off on average by 0.32 eV (28.4%) in 55 shifts of atoms at interfaces or defects (with the right sign in 50 of the 51 of 0.3 eV or more), 0.33 eV (12.1%) in 16 shifts between layers (with the right sign in 16 of the 16 of 0.3 eV or more) and 0.42 eV (42% of a typical shift of 1 eV) in 38 lines counted from another element's or from a metal's Fermi level. Our marks are 25% with nine right signs in ten for each of the first two groups, and 0.5 eV for the third. By those, the first misses. Without GeO₂'s values, whose miss led us to change Ge's PAW file, the first group was 0.29 eV (26.6%) off, and the first misses. 49 more measured values have no calculated one. A measured peak's assignment to a bonding is itself often inferred, and some were measured on another shell, as Ga's and Ge's 3d. Of the shifts in the first two groups, O's 12 were 0.50 eV (32.1%) off. As a test of the frozen core, HSE06's shifts between gas molecules were set against all-electron ΔSCF in PySCF: N 1s was, on average over 5 shifts, 0.07 eV (2%) off; Al 2p was, on average over 2 shifts, 0.15 eV (12%) off; O 1s was, on average over 15 shifts, 0.02 eV (1%) off. In r²SCAN, a cell of twice the area moved six shifts in three clean stacks by up to 0.04 eV (4% of a shift of 1 eV), and a 4 × 4 mesh of k-points by up to 0.01. A shift between two layers includes this model's interface dipole. Its error can only be judged from the band offsets, which have the functional's own error too. Over this study's defects the size checks average 0.02, 0.03 and 0.07 eV at charges 0, ±1 and ±2 (about 9, 3 and 6% of the initial-state changes), though far-reaching forms have none. At ±3 and ±4, where few have one, the correction for the defect's images averages 0.4 eV (25%). No higher charge has one, so those are the least sure. ", "notes": ["With the defect in charge 0, 7 bonds beyond the defect's own atoms have formed or broken, so the changes include a rearrangement of the stack."], "conventions": "A shift is positive where the binding energy is higher, and counts from a layer's mean line in the clean stack: Al 2p and O 1s from that of the amorphous Al₂O₃ and O 1s from that of the amorphous InGa₃Zn₂O₈. A mean line is that of the layer's regular inner atoms, with their mean initial state and the mean screening of up to three of them. A shift's initial-state part is that of the core's Kohn–Sham level in the ground state, and its final-state part is the rest, which comes from how the hole is screened. Where both layers have an element, each atom's shift counts from the layer in which it lies. No shift between the two layers is given, since this model's interface dipole is probably far from a real stack's. Each binding energy is calculated as a difference from the same line in a gas, and put on an absolute scale by the measured N 1s at 405.56 eV in NH₃ (as given in Huang, J. Chem. Theory Comput., 20, 7990, 2024), Al 2p at 79.33 eV in Al(C₅H₇O₂)₃ (as given in Schaaf, Lawrence Berkeley Laboratory preprint LBL-4176, 1975, on an old scale that is probably about 0.2 eV low) and O 1s at 539.9 eV in H₂O (as given in Huang, J. Chem. Theory Comput., 20, 7990, 2024). A shift uses no measured value. The valence edge of amorphous InGa₃Zn₂O₈ is its bulk's, at the layer's middle in the clean stack, in each functional's own bands, and a crystal's includes spin–orbit coupling. Its distance from this cell's last filled level is our DFT code's, with r²SCAN's for PBEsol. A measurement from the Fermi level is higher by that level's height over the edge. An IAO charge is an atom's charge in our DFT code's intrinsic atomic orbitals, in HSE06, without the hole. Atoms keep their numbers in the clean stack. A depth counts from the plane that divides two layers, which an interface's own atoms can lie on either side of. Interface 1 is amorphous InGa₃Zn₂O₈ under amorphous Al₂O₃. Interface 2 is amorphous InGa₃Zn₂O₈ over amorphous Al₂O₃. Added atoms follow the last. A change is an atom's binding energy with the defect, less its own in the clean stack. Places in Å count from the defect's centre, with z across the layers.", "mean_lines_of_the_clean_stack": [{"line": "O 1s", "layer": "amorphous InGa₃Zn₂O₈", "inner_atoms": 45, "of_which_a_hole_counts_in_the_mean": 3, "shift_eV": "the zero", "O 1s binding energy from the valence edge of amorphous InGa₃Zn₂O₈, eV": {"HSE06": 528.02, "r²SCAN": 528.86, "PBEsol": 529.22}, "standard_deviation_of_their_initial_state_shifts_in_PBEsol_eV": 0.39, "slope_of_the_layer's_initial_state_shifts_along_z_in_PBEsol_eV_per_nm": 0.11, "part of the line that is screening by the other layers, in the continuum model, eV": 0.03}, {"line": "Al 2p", "layer": "amorphous Al₂O₃", "inner_atoms": 24, "of_which_a_hole_counts_in_the_mean": 3, "shift_eV": "the zero", "Al 2p binding energy on a scale that puts the mean O 1s line of the amorphous Al₂O₃ at 531 eV, eV": {"HSE06": 74.55, "r²SCAN": 74.48, "PBEsol": 74.4}, "standard_deviation_of_their_initial_state_shifts_in_PBEsol_eV": 0.3, "slope_of_the_layer's_initial_state_shifts_along_z_in_PBEsol_eV_per_nm": -0.11, "part of the line that is screening by the other layers, in the continuum model, eV": -0.05}, {"line": "O 1s", "layer": "amorphous Al₂O₃", "inner_atoms": 39, "of_which_a_hole_counts_in_the_mean": 3, "shift_eV": "the zero", "standard_deviation_of_their_initial_state_shifts_in_PBEsol_eV": 0.45, "slope_of_the_layer's_initial_state_shifts_along_z_in_PBEsol_eV_per_nm": -0.11, "part of the line that is screening by the other layers, in the continuum model, eV": -0.04}], "the_same_atoms_in_the_clean_stack": [{"atom": "Al149", "place": "0.1 Å into the amorphous InGa₃Zn₂O₈ from interface 1", "bonds_angstrom": {"O105": 1.75, "O204": 1.772, "O134": 1.779, "O130": 1.845, "O82": 2.184}, "iao_charge": 1.29, "Al 2p shift, eV": {"HSE06": -0.45, "r²SCAN": -0.46, "PBEsol": -0.48}, "parts_of_PBEsol's_shift_eV": {"initial_state": -0.3, "final_state": -0.18}}, {"atom": "O204", "place": "0.1 Å into the amorphous Al₂O₃ from interface 1", "bonds_angstrom": {"Al149": 1.772, "Ga8": 1.797, "Al172": 1.803}, "bond_angles_degrees": [106, 108, 126], "iao_charge": -0.87, "O 1s shift, eV": {"HSE06": -0.23, "r²SCAN": -0.29, "PBEsol": -0.29}, "parts_of_PBEsol's_shift_eV": {"initial_state": -0.07, "final_state": -0.22}}], "with_the_defect": [{"charge": "0", "net_spin_moment_mu_B": 0, "Fermi levels at which our DFT code's HSE06 has it lowest of the charges that stayed at the defect, in eV over the valence edge of amorphous InGa₃Zn₂O₈ where that layer comes nearest, in a gap of 2.86 eV": [1.41, 2.86], "place": "0.6 Å into the amorphous Al₂O₃ from interface 1", "new_bonds_angstrom": {"Ga14–O115": 1.95, "O82–Al176": 2.06, "O138–Al179": 1.75, "Al149–N271": 1.81, "Al171–N271": 1.94, "Al182–N271": 1.87, "N271–H272": 1.01}, "broken_bonds_angstrom": {"Ga14–O138": 3.17, "O82–Al149": 2.65, "O106–Al179": 3.14, "O115–Al182": 2.78}, "atoms_with_a_hole": [{"atom": "N271", "which": "added", "place": "0.8 Å into the amorphous Al₂O₃ from interface 1", "bonds_angstrom": {"H272": 1.014, "Al149": 1.813, "Al182": 1.869, "Al171": 1.937}, "iao_charge": -1.02, "N 1s binding energy on a scale that puts the mean O 1s line of the amorphous Al₂O₃ at 531 eV, eV": {"HSE06": 397.38, "r²SCAN": 397.24, "PBEsol": 397.24}}, {"atom": "Al149", "which": "bonded to the added N", "place": "0.3 Å into the amorphous InGa₃Zn₂O₈ from interface 1", "bonds_angstrom": {"O105": 1.741, "O204": 1.764, "O130": 1.774, "N271": 1.813}, "iao_charge": 1.25, "Al 2p shift, eV": {"HSE06": -0.74, "r²SCAN": -0.78, "PBEsol": -0.76}, "parts_of_PBEsol's_shift_eV": {"initial_state": -0.56, "final_state": -0.2}, "change_eV": {"HSE06": -0.29, "r²SCAN": -0.31, "PBEsol": -0.28}, "parts_of_PBEsol's_change_eV": {"initial_state": -0.25, "final_state": -0.03}}, {"atom": "O204", "which": "3.3 Å from the defect's centre", "place": "0.1 Å into the amorphous Al₂O₃ from interface 1", "bonds_angstrom": {"Al149": 1.764, "Ga8": 1.832, "Al172": 1.856}, "bond_angles_degrees": [106, 112, 119], "iao_charge": -0.88, "O 1s shift, eV": {"HSE06": 0.25, "r²SCAN": 0.18, "PBEsol": 0.15}, "parts_of_PBEsol's_shift_eV": {"initial_state": 0.5, "final_state": -0.35}, "change_eV": {"HSE06": 0.48, "r²SCAN": 0.47, "PBEsol": 0.44}, "parts_of_PBEsol's_change_eV": {"initial_state": 0.57, "final_state": -0.13}}], "near_atoms_angstrom": {"N271": [0.39, 0.24, 0.22], "H272": [-0.39, -0.24, -0.22], "Al149": [1.87, 0.09, -0.81], "Al182": [-0.27, 1.86, 0.88], "Al171": [0.55, -0.51, 1.99], "O62": [-1.95, 1.54, 0.25], "O106": [-1.24, -2.1, -0.87], "O210": [-0.31, 1.15, 2.51], "O112": [-1.24, 0.47, -2.45], "O229": [1.27, -2.1, 1.38], "Al179": [-2.49, 0.75, -1.29], "O130": [1.59, -0.4, -2.49], "O205": [-1.16, -1.15, 2.55], "In31": [-0.24, -1.4, -2.69], "Ga25": [0.12, -3.1, 0.11], "O82": [2.67, 0.3, 1.71], "O105": [2.44, 1.68, -1.24], "O204": [3.1, -1.11, -0.42], "O113": [0.94, 3.21, 0.77]}, "PBEsol's initial-state changes of the near atoms' lines, with no hole, eV": {"Al149 2p": -0.25, "Al182 2p": -0.06, "Al171 2p": -0.22, "O62 1s": 0.2, "O106 1s": -0.37, "O210 1s": -0.13, "O112 1s": 0.11, "O229 1s": -0.04, "Al179 2p": -0.49, "O130 1s": 0.13, "O205 1s": -0.07, "In31 3d": 0.01, "Ga25 2p": -0.14, "O82 1s": -0.25, "O105 1s": 0.08, "O204 1s": 0.57, "O113 1s": 0.43}}], "agreement_of_the_functionals_on_the_changes": {"margin": 0.1, "all methods": {"on_each_atom's_sign": {"agree": 2, "disagree": 0}, "on_each_pair's_order": {"agree": 1, "disagree": 0}}, "r²SCAN against HSE06": {"on_each_atom's_sign": {"agree": 2, "disagree": 0}, "on_each_pair's_order": {"agree": 1, "disagree": 0}, "mean_difference": -0.015, "mean_absolute_difference_as_percent_of_the_mean_size": 3.9, "mean_absolute_difference_in_changes_between_atoms_as_percent_of_their_mean_size": 1.3}, "PBEsol against HSE06": {"on_each_atom's_sign": {"agree": 2, "disagree": 0}, "on_each_pair's_order": {"agree": 1, "disagree": 0}, "mean_difference": -0.015, "mean_absolute_difference_as_percent_of_the_mean_size": 6.5, "mean_absolute_difference_in_changes_between_atoms_as_percent_of_their_mean_size": 6.5}}, "median minutes for one hole on 32 CPUs, with each functional starting from the last one's orbitals": {"PBEsol": 9.1, "r²SCAN": 5.7, "HSE06": 62.6}, "run_times": ["single points of the ground state in VASP, in PBEsol, then r²SCAN, then HSE06, 2 runs (270 to 271 atoms): 4,283 to 6,343 s each on 32 vCPUs (AMD EPYC).", "single points with a core hole in VASP, in PBEsol, then r²SCAN, then HSE06, 14 runs (270 to 271 atoms): 3,182 to 7,681 s each on 32 vCPUs (AMD EPYC, Intel Xeon)."]}